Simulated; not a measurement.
{"formula": "Ti3Sn7O20", "space_group": "Cmmm", "property": "point defect", "of": {"defect": "interstitial Sn"}, "method": {"name": "HSE06 supercell at one k-point, with the atoms held where r²SCAN left them after a search in PBEsol, and corrected for its size", "program": "VASP 6.6.1, with our DFT code for the band gap and the permittivities, and pydefect 0.10.1 for the correction", "known_error": "This sort of defect wasn't checked systematically, but donors' levels deeper than 0.1 eV were 0.3 eV from measured ones on average, and anion vacancies' 0.5 eV."}, "notes": ["Charges from +4 to 0 were calculated, in a supercell of 120 atoms whose images lie 9.4 Å apart. There, at one mean-value k-point, away from Γ, VASP relaxed 18 defect structures with PBEsol, and then, with r²SCAN, the best at each charge that the defect held. A relaxation stops, often at its first step in the second functional, once it is predicted to gain under 4 meV more in the first or 8 meV in the second, and that gain is counted. One that runs out of steps may have up to 50 meV left. The size correction (after Kumagai and Oba) uses a static permittivity of 20 to 23 by axis.", "VASP then ran HSE06 on three of the defect's structures and on the perfect cell, with the atoms held. Those are the states that were stable in r²SCAN or might become so, and the hybrid hasn't tested any other charge. The valence-band top is the perfect cell's highest level, moved by r²SCAN's step from its k-point to the true top, and the gap of 3.7 eV is HSE06's by our DFT code. These values leave out spin–orbit coupling, which hardly changes the ground state's gap.", "Each charge's spin was chosen at a k-point that splits degenerate levels, and in PBEsol unless another came close there, so a higher one may be the true one. Only its likeliest places were calculated, so a lower one may have been missed. Only the nearest neighbours are listed, so longer bonds may be left out.", "In such a compound of Ti, HSE06's gap may be too wide as well as too narrow, and the levels' depths err with it.", "The remaining notes are on the crystal's structure and ground state.", "The gap in r²SCAN is typically 20 to 30% too narrow, by our tests."], "caution": "Some of these results are doubtful; see the notes after them.", "values": {"host_band_gap_eV": 3.7, "stable_charges": null, "transition_levels": [{"charges": "+4/+3", "above_valence_band_eV": 2.8, "below_conduction_band_eV": 0.91}, {"charges": "+3/+2", "above_valence_band_eV": 3.1, "below_conduction_band_eV": 0.61}, {"charges": "+2/+1", "above_valence_band_eV": null, "below_conduction_band_eV": null}, {"charges": "+1/0", "above_valence_band_eV": null, "below_conduction_band_eV": null}]}, "structure": {"cell": {"a": 6.657, "b": 6.662, "c": 15.678}, "sites": [["Ti", "2a", 0, 0, 0], ["Ti", "4l", 0, 0.5, 0.2995], ["Sn", "2c", 0.5, 0, 0.5], ["Sn", "4k", 0, 0, 0.1993], ["Sn", "4k", 0, 0, 0.3975], ["Sn", "4l", 0, 0.5, 0.0995], ["O", "4h", 0.1942, 0, 0.5], ["O", "4i", 0, 0.2972, 0], ["O", "8n", 0, 0.3088, 0.2032], ["O", "8n", 0, 0.3092, 0.3955], ["O", "8o", 0.1912, 0, 0.0959], ["O", "8o", 0.2029, 0, 0.2987]], "relaxed_in": "r²SCAN", "starting_structure": "a calculated one from the Materials Project"}, "ground_state": {"method": "r²SCAN", "program": "our DFT code", "energy_above_hull_meV_per_atom": 30, "magnetic_order": "none"}, "notes_on_the_results": {"notes": ["As the Fermi level rises through the gap, the defect's charge seems to go from +4 to +3, then +2, then +1, then 0. (+4/+3) lies 2.80 eV above the valence-band top and 0.91 eV below the conduction-band bottom. (+3/+2) lies 3.10 eV above the valence-band top and 0.61 eV below the conduction-band bottom. (+2/+1) isn't settled: at a charge of +1, its electron might trap itself in so polar a crystal, and no distortion that would trap it was calculated. (+1/0) isn't settled: at a charge of +1, its electron might trap itself in so polar a crystal, and no distortion that would trap it was calculated. It isn't known whether the defect can turn negative.", "Counting from the valence-band top, the study from r²SCAN's energies, in the same gap, has (+4/+3) at 2.78 eV; (+3/+2) unsettled at 3.19 eV; (+2/+1) not settled; (+1/0) not settled. That study's energy at a charge of +3 isn't plain r²SCAN's, whose self-interaction tends to spread a carrier. The trapped electron's energy is taken from its orbital, as calculated in the same structure without that carrier. Not all of that study's levels are settled.", "At a charge of +2, it has 4 O at 1.98 to 2.07 Å, and one Sn atom has moved 1.2 Å away from it. At a charge of +3, with one unpaired electron and 86% of the atoms' spin on one Ti, it has 6 O at 1.97 to 2.12 Å. At a charge of +4, it has 6 O at 1.97 to 2.12 Å.", "With self-interaction taken out, the study in r²SCAN traps an electron 0.93 eV from the conduction-band bottom, at a charge of +3. Methods can differ by half an eV or more on such a carrier, even on one structure."]}, "run_times": {"this_property": ["Our DFT code, r²SCAN single point (30 atoms, 32 k-points): 15 s on 4 vCPUs (Intel Xeon 6975P-C).", "Our DFT code, HSE06 single point with band energies (30 atoms, 36 k-points, bands at 2 k-points): 78 s on 16 vCPUs (AMD EPYC 9R45).", "Our DFT code, r²SCAN single point with band energies (30 atoms, 50 k-points, bands at 4 k-points): 11 s on 4 vCPUs (AMD EPYC 9R45).", "Our DFT code, r²SCAN DFPT Γ-point phonons, permittivity and Born charges with their ground state (30 atoms, 50 k-points, further k-points of its own for the field's response): 5.3 min on 4 vCPUs (AMD EPYC 9R45).", "pydefect, finite-size charge corrections, 24 runs: 2 to 11 s each on 4 vCPUs, summing to 91 s.", "Its runs, timed or not, include those on the perfect crystal, and the semilocal search for the defect's structures."]}}